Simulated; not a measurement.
{"material": "amorphous ZrO₂ on monolayer MoSe₂", "family": "amorphous insulators on monolayer channels", "design": {"channel": "MoSe2", "host": "Zr", "guest": null, "share": 0.3, "nitrogen": 0}, "what": "one periodic stack of amorphous ZrO₂ and monolayer MoSe₂, with two interfaces", "formula": "Mo12Zr39H8O82Se24", "method": "A stack is periodic, with one perfect trigonal prismatic sheet of 12 formula units between the two faces of a film of the insulator. The film was melted and quenched alone by the learned potential PET-MAD, with every mass set to 25 u, and four hydrogens on each face, which extra anions balance (two H₂O in an oxide). Restraints kept it within 21 Å, the anions apart, and each hydrogen on an anion near its face. That potential, with D3's dispersion, laid the sheet on the film and set the stack's height. Then r²SCAN+rVV10 relaxed its atoms for up to about eight steps at Γ, and r²SCAN at one other k-point lined up the sheet and the film's middle by the potentials at their atoms. The insulator's edges are medians over 6 cells of the glass alone, which PET-MAD quenched and r²SCAN relaxed. They are from PBE0 with 1/ε∞ of exact exchange, in one snapshot of PET-MAD's zero-point and 300 K vibrations. The sheet is cut from the 2H crystal, as r²SCAN+rVV10 relaxes that. Its edges are the free sheet's in HSE06, each moved as spin–orbit coupling moves r²SCAN's. The code is our DFT code, but for the crystal, the spin–orbit shifts and the glass's ε∞, which are VASP's.", "check_against_measurements": {"summary": "This method failed its check, against 20 barriers for holes by photoemission on MoS₂ and WS₂ of one or more layers. A change of insulator was 1.31 eV off (root mean square), where 0.5 was allowed and predicting no change gives 1.28. The values were 1.0 eV off, and the worst, one each of TiO₂ and ZnO, 2.5 eV. Three changes of channel on silica were 0.95 eV off, against 0.57. Six conduction edges by internal photoemission were from 0.4 eV too low to 1.4 eV too high. These figures are from before hydrogen was tethered to the anions in the melt. The channel's gap, which the barrier for electrons subtracts, is unchecked, as are the density, the permittivity and the bonds.", "properties": {}}, "caveats": ["The barriers rest on the dipoles of the film's faces, which the potential and the assumed amount of hydrogen set, and the standard errors leave that out. The potential feels no long-range field, and nothing keeps a film unpolarised. So a stack's barriers are for the film's middle, between faces whose own can differ by 2 eV. An insulator that is grown on a sheet may meet it quite differently, and its screening of the sheet's gap isn't included.", "A stack has a gap if r²SCAN gives it over 0.3 eV at its one k-point. The others are averaged in, and the mean is unsound if they are the majority.", "By our own rule, a cell is partly crystallised if its cations' strongest Bragg peak is over half a perfect crystal's. Glassy ones have 0.15 to 0.4 of it, and some lie between.", "The hybrid's gaps of these glasses can miss those of real films by about 2 eV either way. Silica's is 9.9 eV against a measured 8.9 (Afanas'ev and Stesmans, 2000).", "The quick quench leaves defects in some films, such as molecules of water, or silicon with under four anions."], "this_stack": {"electron_barrier_ev": 1.24, "hole_barrier_ev": 2.409, "r2scan_gap_at_one_k_point_ev": 1.997}, "mean_of_all_stacks": {"electron_barrier_ev": 1.47, "hole_barrier_ev": 2.178, "percent_with_a_gap": 100.0}, "partly_crystallised": false, "strongest_bragg_peak_of_the_cations": 0.33, "closest_pair_across_without_hydrogen": {"atoms": "Se–O", "angstrom": 2.94}, "hydrogens_on_no_anion": 0, "oxygens_with_two_or_more_hydrogens": 1, "quench_ps": 13.8, "structure_from_learned_potential": {"lattice_angstrom": [[11.46, 0.0, 0.0], [-5.73, 9.924, 0.0], [0.0, 0.0, 25.195]], "sites_fractional": [["Mo", 0.1636, 0.6704, 0.0616], ["Se", 0.8293, 0.3373, 0.9954], ["Se", 0.8281, 0.3344, 0.1265], ["Mo", 0.3288, 0.0025, 0.0622], ["Se", 0.9965, 0.6709, 0.997], ["Se", 0.997, 0.6685, 0.1282], ["Mo", 0.1617, 0.1691, 0.0625], ["Se", 0.83, 0.8363, 0.9969], ["Se", 0.8287, 0.8375, 0.1286], ["Mo", 0.3302, 0.5035, 0.0616], ["Se", 0.9965, 0.1693, 0.9958], ["Se", 0.9952, 0.171, 0.1275], ["Mo", 0.4968, 0.8362, 0.0614], ["Se", 0.1637, 0.5037, 0.9955], ["Se", 0.1626, 0.503, 0.1261], ["Mo", 0.4957, 0.3359, 0.0625], ["Se", 0.1602, 0.001, 0.9976], ["Se", 0.163, 0.0034, 0.1285], ["Mo", 0.6633, 0.6713, 0.0627], ["Se", 0.3287, 0.3351, 0.9968], ["Se", 0.3291, 0.3371, 0.128], ["Mo", 0.8297, 0.0031, 0.0619], ["Se", 0.4972, 0.6693, 0.9958], ["Se", 0.4952, 0.67, 0.1277], ["Mo", 0.6623, 0.1695, 0.0611], ["Se", 0.3299, 0.8372, 0.9959], ["Se", 0.3305, 0.8364, 0.1272], ["Mo", 0.8306, 0.5028, 0.0625], ["Se", 0.4947, 0.1693, 0.9964], ["Se", 0.4964, 0.1695, 0.1276], ["Mo", 0.9951, 0.8357, 0.0634], ["Se", 0.6649, 0.505, 0.9983], ["Se", 0.6631, 0.5031, 0.1282], ["Mo", 0.9954, 0.3362, 0.061], ["Se", 0.6637, 0.0031, 0.9957], ["Se", 0.6625, 0.0033, 0.1269], ["O", 0.8904, 0.101, 0.4648], ["Zr", 0.968, 0.8971, 0.3908], ["O", 0.9128, 0.1411, 0.7153], ["O", 0.5016, 0.1327, 0.6134], ["O", 0.0833, 0.8555, 0.3479], ["Zr", 0.0046, 0.847, 0.6114], ["Zr", 0.2176, 0.9563, 0.712], ["Zr", 0.8742, 0.7148, 0.8057], ["O", 0.5799, 0.57, 0.4322], ["Zr", 0.1248, 0.3447, 0.8197], ["O", 0.2302, 0.7351, 0.5782], ["O", 0.4308, 0.6722, 0.3951], ["Zr", 0.885, 0.9433, 0.5094], ["O", 0.0703, 0.006, 0.4653], ["O", 0.5336, 0.8843, 0.4837], ["O", 0.7139, 0.1058, 0.6363], ["Zr", 0.6307, 0.7347, 0.382], ["O", 0.3333, 0.1861, 0.5389], ["O", 0.6816, 0.6193, 0.8314], ["O", 0.3114, 0.4611, 0.8451], ["O", 0.7059, 0.892, 0.6819], ["O", 0.0085, 0.376, 0.8714], ["Zr", 0.6588, 0.2481, 0.6643], ["O", 0.7004, 0.2905, 0.8187], ["O", 0.4512, 0.7278, 0.6929], ["Zr", 0.3212, 0.0714, 0.4634], ["O", 0.6419, 0.478, 0.5233], ["O", 0.4461, 0.0464, 0.4007], ["Zr", 0.8947, 0.4253, 0.8281], ["O", 0.2541, 0.5031, 0.2455], ["O", 0.2878, 0.211, 0.4204], ["Zr", 0.6074, 0.0061, 0.5429], ["O", 0.6009, 0.6089, 0.321], ["Zr", 0.3551, 0.329, 0.7176], ["O", 0.0784, 0.7841, 0.6773], ["Zr", 0.2994, 0.6643, 0.6376], ["O", 0.3434, 0.8964, 0.6748], ["O", 0.7086, 0.2165, 0.5276], ["O", 0.2409, 0.6357, 0.4681], ["O", 0.6141, 0.9161, 0.3802], ["O", 0.802, 0.8449, 0.7742], ["O", 0.2532, 0.7294, 0.3663], ["Zr", 0.7611, 0.5837, 0.4581], ["O", 0.5856, 0.0948, 0.7271], ["O", 0.7142, 0.3301, 0.3217], ["O", 0.515, 0.2477, 0.4635], ["Zr", 0.6469, 0.6971, 0.7151], ["O", 0.0082, 0.0229, 0.5778], ["O", 0.3332, 0.3181, 0.6408], ["Zr", 0.1987, 0.061, 0.8236], ["O", 0.2505, 0.8679, 0.4567], ["O", 0.0457, 0.3562, 0.4337], ["O", 0.1989, 0.3663, 0.7359], ["O", 0.4933, 0.5198, 0.7491], ["O", 0.1348, 0.2671, 0.5258], ["Zr", 0.2186, 0.5357, 0.3917], ["O", 0.9524, 0.6827, 0.4802], ["O", 0.8987, 0.5718, 0.2886], ["O", 0.7676, 0.9815, 0.5608], ["O", 0.8935, 0.6303, 0.6203], ["O", 0.0589, 0.8941, 0.7684], ["O", 0.0167, 0.0961, 0.3783], ["O", 0.5105, 0.3667, 0.892], ["O", 0.3983, 0.2762, 0.7992], ["Zr", 0.5246, 0.1912, 0.7802], ["Zr", 0.9424, 0.5889, 0.6957], ["Zr", 0.9014, 0.3716, 0.2981], ["O", 0.0432, 0.2418, 0.6296], ["O", 0.2798, 0.4254, 0.35], ["O", 0.0171, 0.4751, 0.521], ["O", 0.121, 0.5562, 0.6765], ["Zr", 0.3242, 0.9488, 0.5938], ["Zr", 0.198, 0.1964, 0.5889], ["O", 0.2943, 0.1154, 0.891], ["Zr", 0.1943, 0.4705, 0.5181], ["O", 0.953, 0.9435, 0.6719], ["O", 0.6595, 0.3826, 0.6112], ["O", 0.7478, 0.1871, 0.4133], ["Zr", 0.5531, 0.9333, 0.6782], ["O", 0.8849, 0.5819, 0.8701], ["O", 0.3351, 0.0165, 0.7837], ["Zr", 0.7105, 0.5788, 0.5929], ["O", 0.1381, 0.8771, 0.5518], ["Zr", 0.4886, 0.4711, 0.8316], ["O", 0.9974, 0.3803, 0.7722], ["Zr", 0.6068, 0.2376, 0.3946], ["Zr", 0.412, 0.4139, 0.3973], ["Zr", 0.9608, 0.0105, 0.7479], ["O", 0.8114, 0.8855, 0.3498], ["Zr", 0.0347, 0.3484, 0.6946], ["Zr", 0.8169, 0.0679, 0.3764], ["Zr", 0.1271, 0.714, 0.5056], ["O", 0.7986, 0.8065, 0.449], ["O", 0.0721, 0.1445, 0.8159], ["O", 0.0255, 0.8822, 0.8614], ["Zr", 0.8685, 0.0516, 0.6346], ["O", 0.8579, 0.3817, 0.6838], ["O", 0.9795, 0.3934, 0.227], ["O", 0.2912, 0.5298, 0.5869], ["O", 0.0529, 0.5015, 0.3444], ["O", 0.821, 0.6481, 0.38], ["O", 0.4351, 0.0366, 0.5242], ["O", 0.9563, 0.594, 0.7775], ["O", 0.7975, 0.6427, 0.7237], ["O", 0.8307, 0.7715, 0.5605], ["O", 0.6098, 0.6196, 0.6441], ["O", 0.8623, 0.187, 0.3164], ["O", 0.5337, 0.2892, 0.7137], ["O", 0.2862, 0.4307, 0.4537], ["Zr", 0.5483, 0.2621, 0.5449], ["Zr", 0.1122, 0.2118, 0.4433], ["Zr", 0.7169, 0.5217, 0.3233], ["O", 0.7785, 0.4153, 0.4405], ["O", 0.2044, 0.1264, 0.7325], ["Zr", 0.4218, 0.8493, 0.4169], ["O", 0.482, 0.8803, 0.601], ["O", 0.5466, 0.3682, 0.3641], ["O", 0.19, 0.7407, 0.2508], ["O", 0.2137, 0.025, 0.6344], ["Zr", 0.8679, 0.3184, 0.4731], ["Zr", 0.0946, 0.6998, 0.3193], ["H", 0.0757, 0.4217, 0.2285], ["H", 0.14, 0.7164, 0.2181], ["H", 0.2731, 0.5946, 0.2502], ["H", 0.275, 0.4762, 0.2794], ["H", 0.8358, 0.5709, 0.9024], ["H", 0.5784, 0.404, 0.9192], ["H", 0.3751, 0.2032, 0.8978], ["H", 0.0155, 0.8786, 0.8994]]}, "structure_after_r2scan": {"lattice_angstrom": [[11.46, 0.0, 0.0], [-5.73, 9.924, 0.0], [0.0, 0.0, 25.195]], "sites_fractional": [["Mo", 0.1633, 0.6811, 0.0615], ["Se", 0.8285, 0.3478, 0.9951], ["Se", 0.8274, 0.3454, 0.1271], ["Mo", 0.3282, 0.0134, 0.0618], ["Se", 0.996, 0.6817, 0.9967], ["Se", 0.9963, 0.6794, 0.1284], ["Mo", 0.1615, 0.1805, 0.0621], ["Se", 0.8294, 0.8475, 0.9964], ["Se", 0.8281, 0.8483, 0.1287], ["Mo", 0.3292, 0.5137, 0.0614], ["Se", 0.9959, 0.1807, 0.9955], ["Se", 0.9954, 0.1821, 0.1279], ["Mo", 0.4957, 0.847, 0.0613], ["Se", 0.1627, 0.5143, 0.9952], ["Se", 0.1624, 0.5139, 0.1267], ["Mo", 0.4946, 0.3464, 0.0619], ["Se", 0.1592, 0.0117, 0.997], ["Se", 0.1624, 0.0143, 0.1285], ["Mo", 0.6622, 0.6819, 0.0625], ["Se", 0.3278, 0.346, 0.9958], ["Se", 0.3286, 0.3474, 0.1279], ["Mo", 0.8295, 0.0147, 0.0619], ["Se", 0.4961, 0.6802, 0.9955], ["Se", 0.4943, 0.6806, 0.1279], ["Mo", 0.6616, 0.1804, 0.0612], ["Se", 0.3291, 0.8478, 0.9953], ["Se", 0.3301, 0.8477, 0.1274], ["Mo", 0.8297, 0.5134, 0.0623], ["Se", 0.4943, 0.1796, 0.9959], ["Se", 0.4954, 0.1802, 0.1277], ["Mo", 0.9945, 0.8466, 0.0632], ["Se", 0.6641, 0.5158, 0.9975], ["Se", 0.662, 0.5135, 0.1281], ["Mo", 0.9951, 0.3474, 0.0612], ["Se", 0.6629, 0.0139, 0.9955], ["Se", 0.6619, 0.0142, 0.1274], ["O", 0.8936, 0.1001, 0.4647], ["Zr", 0.9683, 0.895, 0.3905], ["O", 0.913, 0.1397, 0.7145], ["O", 0.5031, 0.1282, 0.6134], ["O", 0.0779, 0.8477, 0.3472], ["Zr", 0.0031, 0.8439, 0.6121], ["Zr", 0.2191, 0.9547, 0.7123], ["Zr", 0.8792, 0.7162, 0.8052], ["O", 0.5808, 0.5777, 0.438], ["Zr", 0.1289, 0.3459, 0.8193], ["O", 0.2319, 0.734, 0.5774], ["O", 0.4264, 0.6654, 0.3942], ["Zr", 0.8886, 0.9435, 0.5093], ["O", 0.0766, 0.0064, 0.4637], ["O", 0.5285, 0.8745, 0.4842], ["O", 0.713, 0.101, 0.6366], ["Zr", 0.6308, 0.7358, 0.3853], ["O", 0.3332, 0.1793, 0.5394], ["O", 0.6822, 0.6232, 0.8277], ["O", 0.316, 0.463, 0.8438], ["O", 0.7065, 0.8893, 0.6822], ["O", 0.0138, 0.3789, 0.8705], ["Zr", 0.6603, 0.2452, 0.6643], ["O", 0.705, 0.2935, 0.8166], ["O", 0.45, 0.7265, 0.6936], ["Zr", 0.3201, 0.0695, 0.4633], ["O", 0.6427, 0.4717, 0.5234], ["O", 0.4441, 0.0411, 0.4009], ["Zr", 0.8987, 0.427, 0.8277], ["O", 0.2466, 0.4857, 0.2456], ["O", 0.2962, 0.2166, 0.42], ["Zr", 0.6027, 0.9974, 0.543], ["O", 0.5767, 0.5863, 0.3296], ["Zr", 0.3574, 0.3272, 0.7173], ["O", 0.0804, 0.7825, 0.6768], ["Zr", 0.3025, 0.6645, 0.6369], ["O", 0.3432, 0.894, 0.6747], ["O", 0.7075, 0.2092, 0.5285], ["O", 0.2396, 0.6343, 0.4675], ["O", 0.6131, 0.9124, 0.383], ["O", 0.8087, 0.8483, 0.7738], ["O", 0.2472, 0.7225, 0.3659], ["Zr", 0.7587, 0.5758, 0.4578], ["O", 0.5862, 0.0926, 0.7277], ["O", 0.7052, 0.3237, 0.3217], ["O", 0.5163, 0.2385, 0.4651], ["Zr", 0.6524, 0.6965, 0.7169], ["O", 0.009, 0.0205, 0.5774], ["O", 0.3348, 0.3143, 0.6404], ["Zr", 0.2009, 0.0601, 0.8243], ["O", 0.2489, 0.8645, 0.4568], ["O", 0.0484, 0.3554, 0.4347], ["O", 0.2, 0.3634, 0.735], ["O", 0.4942, 0.5162, 0.7479], ["O", 0.1395, 0.2658, 0.5247], ["Zr", 0.2117, 0.5298, 0.3912], ["O", 0.9501, 0.6787, 0.4798], ["O", 0.8921, 0.5642, 0.2891], ["O", 0.7677, 0.9785, 0.5598], ["O", 0.8931, 0.6277, 0.6208], ["O", 0.0605, 0.8927, 0.7679], ["O", 0.0163, 0.0935, 0.3776], ["O", 0.5181, 0.3673, 0.8901], ["O", 0.4004, 0.2761, 0.7981], ["Zr", 0.5261, 0.1896, 0.7807], ["Zr", 0.9474, 0.5872, 0.6949], ["Zr", 0.8939, 0.3645, 0.2973], ["O", 0.0424, 0.2377, 0.6289], ["O", 0.2684, 0.4158, 0.3505], ["O", 0.0186, 0.4719, 0.5217], ["O", 0.122, 0.5544, 0.6753], ["Zr", 0.3226, 0.9464, 0.5941], ["Zr", 0.1984, 0.1941, 0.5888], ["O", 0.3003, 0.1192, 0.8903], ["Zr", 0.1969, 0.4689, 0.5174], ["O", 0.9533, 0.9419, 0.6718], ["O", 0.6594, 0.3798, 0.612], ["O", 0.7504, 0.1843, 0.4142], ["Zr", 0.5536, 0.931, 0.6793], ["O", 0.8828, 0.5822, 0.8687], ["O", 0.3358, 0.0157, 0.7837], ["Zr", 0.7103, 0.5759, 0.593], ["O", 0.1349, 0.872, 0.5525], ["Zr", 0.4922, 0.4718, 0.8307], ["O", 0.0004, 0.3805, 0.7715], ["Zr", 0.607, 0.2306, 0.3961], ["Zr", 0.4197, 0.4289, 0.3957], ["Zr", 0.9665, 0.014, 0.7476], ["O", 0.8083, 0.8795, 0.3492], ["Zr", 0.0357, 0.3469, 0.6939], ["Zr", 0.8165, 0.0642, 0.3769], ["Zr", 0.1248, 0.7104, 0.5059], ["O", 0.8037, 0.8083, 0.4484], ["O", 0.0753, 0.1454, 0.8158], ["O", 0.0293, 0.8825, 0.8613], ["Zr", 0.8669, 0.0478, 0.6344], ["O", 0.8593, 0.3789, 0.6833], ["O", 0.9754, 0.3869, 0.2272], ["O", 0.2921, 0.5272, 0.5866], ["O", 0.0452, 0.4932, 0.3439], ["O", 0.8131, 0.6405, 0.3798], ["O", 0.4332, 0.029, 0.5247], ["O", 0.9605, 0.5946, 0.7766], ["O", 0.8025, 0.6441, 0.7242], ["O", 0.8303, 0.769, 0.5606], ["O", 0.6144, 0.6188, 0.6456], ["O", 0.8548, 0.1802, 0.3163], ["O", 0.5323, 0.284, 0.7132], ["O", 0.2897, 0.4321, 0.4531], ["Zr", 0.5488, 0.2572, 0.5455], ["Zr", 0.1199, 0.2134, 0.4412], ["Zr", 0.7091, 0.5132, 0.3235], ["O", 0.7816, 0.4095, 0.4424], ["O", 0.2045, 0.1239, 0.733], ["Zr", 0.4142, 0.8411, 0.4179], ["O", 0.4807, 0.8733, 0.602], ["O", 0.5583, 0.3747, 0.3738], ["O", 0.1845, 0.7289, 0.2501], ["O", 0.2135, 0.0235, 0.6347], ["Zr", 0.8691, 0.3121, 0.4752], ["Zr", 0.0889, 0.6921, 0.318], ["H", 0.0715, 0.4135, 0.2288], ["H", 0.1378, 0.7033, 0.2165], ["H", 0.2742, 0.5802, 0.2489], ["H", 0.265, 0.4587, 0.2801], ["H", 0.8355, 0.5723, 0.9015], ["H", 0.59, 0.4032, 0.9158], ["H", 0.3821, 0.2069, 0.8971], ["H", 0.0226, 0.8762, 0.8995]]}, "definitions": "The barrier for holes is the channel's valence edge less the insulator's, and that for electrons is the insulator's conduction edge less the channel's. By our own rule, the glass's valence edge passes over one filled level for every 20 anions, which in oxides usually puts it 0.2 to 0.7 eV under the highest, and with nitrogen can put it further. Its conduction edge passes over up to as many empty levels that are spread over fewer than ten atoms.", "run_times": ["r²SCAN and HSE06 on the channel in our DFT code, 2 runs (3 to 12 atoms): 10 to 58 s each on 16 vCPUs (AMD EPYC).", "melt, quench and vibrations of the glass with PET-MAD, 6 runs (99 atoms): 888 to 1,535 s each on 4 vCPUs (AMD EPYC, Intel Xeon).", "r²SCAN relaxation of the glass in our DFT code, 6 runs (99 atoms): 70 to 394 s each on 16 vCPUs (AMD EPYC, Intel Xeon).", "levels of the glass in our DFT code, once with HSE06 and twice with dielectric-dependent PBE0, 6 runs (99 atoms): 195 to 486 s each on 16 vCPUs (AMD EPYC, Intel Xeon).", "melt and quench of the film with PET-MAD, 16 runs (129 atoms): 1,413 to 2,103 s each on 4 vCPUs (AMD EPYC).", "relaxation of the sheet on the film with PET-MAD and D3, 16 runs (165 atoms): 474 to 759 s each on 4 vCPUs (AMD EPYC).", "r²SCAN+rVV10 relaxation of the stack in our DFT code, 16 runs (165 atoms): 70 to 221 s each on 16 vCPUs (AMD EPYC)."]}